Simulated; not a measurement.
{"step": "SiHCl3* → SiCl3* + H*", "face": "C54-TiSi₂(131)", "about": "Part of a network of reactions for the thermal atomic layer deposition of TiSi2 on itself. The slab was cut from the crystal at rev-vdW-DF2's lattice (a = 4.805, b = 8.267, c = 8.541 Å), and is 7.5 Å thick, with its lowest 50% of atoms held and Si and Ti outermost. In rev-vdW-DF2 its surface energy is 10% above that of the lowest face that was tried, (111), at chemical potentials midway between those of the film's equilibria with its two neighbouring solids. In rev-vdW-DF2's tests of this slab with Cl, CO and an adatom, a finer k-mesh than the energies' moved an energy of adsorption by up to 0.01 eV (0.8%), a wider cell (where the site was the same) by 0.008 eV (0.5%), and more held layers by 0.01 eV (0.7%), where the percentages are of those energies' mean size. By rev-vdW-DF2's static energies this ending would take up more Si even at the film's Si-poor limit, so a lone fragment here binds to a face that would probably be partly covered. The film is taken to be this form of the crystal, though it may grow in another, or be amorphous.", "method": "Plane-wave PAW DFT in our DFT code. rev-vdW-DF2 made the structures and vibrations, from starts that learned potentials proposed, and r²SCAN+rVV10, optB88-vdW and RPBE are single points on those structures. optB88-vdW is close kin to rev-vdW-DF2, so their agreement shows little, and RPBE has no dispersion, so it binds large fragments too weakly. A star marks what is adsorbed. Each fragment is alone in its cell on a clean face, where a film that grows is crowded and rough. Energies are electronic, with no zero-point energy unless they say so. The slab is Ti24Si48, with its lowest 36 atoms held, in a cell of 1.11 nm² by 25 Å, with a dipole correction. Its k-mesh is 2×2 shifted for structures and 3×3 shifted for energies, which are extrapolated from a Gaussian smearing of 0.2 eV. Each energy had a search for lower electronic states. rev-vdW-DF2's also tested for a magnet, and the other methods have spin only where it found one. Wavenumbers are with the slab held still, so by the reduced mass the stretch of a bond to one of its atoms is too low, by up to about half where that atom is much the lighter. Reactants and products are each at their lowest found, and apart, from runs that aren't among those timed here. For a metal complex that any cycle doses, a whole silane, H2, O2, O3 and N2O, that is only among the forms in which it lands from the gas. Free molecules and solids were relaxed in rev-vdW-DF2 too, in cells and meshes of their own, and each method has one cutoff for them and the slab. Atoms count as bonded within 1.22 times the sum of their covalent radii plus 0.1 Å, and hollows of different stacking aren't told apart.", "search": "The learned potential PET-MAD began 18 scans and 40 guesses with the bonds half made, and refined the lowest, which it also tried at 24 other places. Another learned potential climbed from 32 copies of the lowest tops. DFT tried 2 of the lowest paths, and a lower one may exist. Moves between sites and conformers are taken to be faster than the step. One calculator jumped between all these structures, which is the likely cause of any warning on its trajectory's energy.", "known_errors": ["Against 15 barriers of small molecules on Ru, Rh, Ir and NiAl, derived from measurements (three are those of functionals that match molecular beams, one of them RPBE), the mean absolute error was 0.41 eV (46% of the mean size) in rev-vdW-DF2, 0.50 (55%) in r²SCAN+rVV10, 0.35 (39%) in optB88-vdW and 0.16 (18%) in RPBE. On average rev-vdW-DF2 put the 7 from the gas 0.56 eV (77%) too low, the 5 splittings on the surface 0.29 eV (31%) too low and the 3 recombinations 0.28 eV (22%) too high. In rev-vdW-DF2, 29 differences between them of over 0.2 eV (0.87 on average) were 58% off, and 86% had the right sign. So rev-vdW-DF2 missed our pass mark (0.2 eV and 25%, with differences under 50% off and 85% right in sign). RPBE met it. Trends between faces are barely tested. No measured case had a halogen, a precursor or a large ligand, or was on Mo or a silicide.", "A random 162 steps were searched again on PET-MAD alone, about three times as hard and from another seed. In rev-vdW-DF2 its top was over 0.1 eV lower (about 14% of a typical barrier) in 24, and that much higher in 11. Only 10 of the lower ones were converged saddles that lead to the products, and those were at most 0.5 eV lower.", "As a test of the program alone, VASP made r²SCAN+rVV10 single points on the same structures for 1099 steps of smaller fragments without spin. Its barriers differed from our DFT code's by a mean 0.004 eV (0.6% of their mean size), and by at most 0.03."], "outcome": "The top is a saddle that was converged on DFT's forces, with a negative curvature along its mode. DFT relaxations from its two sides gave the structures before and after it. Those could stop at 0.05 eV/Å, so either may be a shelf and no true minimum.", "top_above_the_reactants_eV": {"rev-vdW-DF2": 0.16, "r²SCAN+rVV10": 0.27, "optB88-vdW": 0.17, "RPBE": 0.18, "range": "0.11 eV, 56% of their mean size (0.11 eV without RPBE)"}, "top_above_the_free_molecule_eV": {"rev-vdW-DF2": -0.82, "r²SCAN+rVV10": -0.73, "optB88-vdW": -0.86, "RPBE": 0.17, "range": "1.03 eV, 160% of their mean size (0.13 eV without RPBE)", "signs": "differ, but only by RPBE's"}, "reaction_energy_eV": {"rev-vdW-DF2": -1.33, "r²SCAN+rVV10": -1.21, "optB88-vdW": -1.24, "RPBE": -1.06, "range": "0.27 eV, 22% of their mean size (0.12 eV without RPBE)", "signs": "agree"}, "rates": {"about": "By transition-state theory, at kT/h over the highest in free energy of the top and the two sides, with no tunnelling, diffusion or count of equivalent paths. Where two fragments meet, a constant is per site, and is to be multiplied by both coverages. The adsorbate's atoms vibrate harmonically on a rigid slab, with imaginary modes and those under 50 cm⁻¹ raised to that, which understates the entropy of what is loosely bound.", "°C": [200, 300, 400], "forward": {"rev-vdW-DF2_zero_point_change_to_the_top_eV": -0.11, "rev-vdW-DF2_prefactor_over_the_top_at_300_°C_per_s": "8.3e+12", "log10_rate_constant_per_s": {"rev-vdW-DF2": [12.4, 12.5, 12.6], "r²SCAN+rVV10": [11.1, 11.5, 11.8], "optB88-vdW": [12.2, 12.4, 12.5], "RPBE": [12.1, 12.3, 12.4], "range": [1.3, 1.0, 0.8], "range_without_RPBE": [1.3, 1.0, 0.8]}}, "backward": {"rev-vdW-DF2_zero_point_change_to_the_top_eV": -0.04, "rev-vdW-DF2_prefactor_over_the_top_at_300_°C_per_s": "2.1e+13", "log10_rate_constant_per_s": {"rev-vdW-DF2": [-2.0, 0.7, 2.6], "r²SCAN+rVV10": [-2.0, 0.7, 2.6], "optB88-vdW": [-1.2, 1.4, 3.2], "RPBE": [0.5, 2.8, 4.4], "range": [2.5, 2.1, 1.8], "range_without_RPBE": [0.8, 0.7, 0.6]}}, "from_the_gas": {"about": "Of an ideal gas that is trapped at every collision, and then either leaves or takes this step, on 15 sites a nm².", "collisions_per_site_and_s_at_10_Pa": [6900.0, 6300.0, 5800.0], "log10_chance_per_collision": {"rev-vdW-DF2": [0.0, 0.0, 0.0], "r²SCAN+rVV10": [0.0, 0.0, 0.0], "optB88-vdW": [0.0, 0.0, 0.0], "RPBE": [-4.7, -4.3, -4.0], "range": [4.7, 4.3, 4.0], "range_without_RPBE": [0.0, 0.0, 0.0]}}}, "in_rev-vdW-DF2": {"apart": {"SiHCl3*": "Cl to 1 Ti (×2)", "SiCl3*": "Cl to 1 Ti (×2); Si to 1 Si and 2 Ti", "H*": "H to 2 Ti"}, "along_the_path": {"before": {"eV_against_the_top_on_the_structures_mesh": -0.15, "parting_Si2–H3_Å": 1.48, "bonded": "Cl to 1 Ti (×2)"}, "top": {"eV_against_the_top_on_the_structures_mesh": 0.0, "parting_Si2–H3_Å": 1.65, "bonded": "Cl to 1 Ti (×2); H to 1 Si"}, "after": {"eV_against_the_top_on_the_structures_mesh": -2.09, "parting_Si2–H3_Å": 3.19, "bonded": "Cl to 1 Ti (×2); Si to 3 Si and 2 Ti; H to 1 Si and 1 Ti"}}, "at_the_top": {"bonds_to_the_slab_Å": {"Cl1–Ti(s)": [2.55], "H3–Si(s)": [1.89], "Cl4–Ti(s)": [2.57]}, "own_bonds_Å": {"Cl1–Si2": 2.2, "Si2–H3": 1.65, "Si2–Cl4": 2.2, "Si2–Cl5": 2.08}, "bader_charge_e": -0.44, "bader_charges_e": {"Cl1": -0.72, "Si2": 2.04, "H3": -0.34, "Cl4": -0.72, "Cl5": -0.7}, "work_function_eV": {"clean": 4.38, "with_it": 4.42}, "d_band_centre_of_the_bonded_atoms_when_clean_eV": 0.95, "largest_move_of_a_slab_atom_Å": 0.1, "wavenumbers_cm-1": "386i 41 47 58 71 107 124 142 181 222 371 478 535 644 1125", "structure_Å": "Cl1 0.00 0.00 2.47; Si2 -2.16 -0.05 2.88; H3 -2.55 0.96 1.63; Cl4 -2.75 -2.14 2.50; Cl5 -2.21 0.07 4.96; Ti(s) 0.40 0.55 0.01; Si(s) -2.19 1.67 -0.08; Ti(s) -3.21 -2.64 0.02"}}, "notes": ["SiHCl3* is taken as it lands from the gas, with no full bond from its Si to the slab. A form with one may be much lower, and may be the one in which it lands on another face.", "Past the top further bonds part, to give SiCl* + 2 Cl* + H*, so the path doesn't end at the equation's products, and any backward rate follows only from detailed balance."], "run_times": ["a search for a fragment's poses with the learned potential PET-MAD (77 atoms): 521 s on 16 vCPUs (Intel Xeon).", "a search for a step's saddles with the learned potential PET-MAD (77 atoms): 1,573 s on 16 vCPUs (AMD EPYC).", "rev-vdW-DF2 search for a saddle and its ends in our DFT code, with the learned potential PET-MAD choosing the steps, 2 runs (77 atoms): 732 to 798 s each on 16 vCPUs (AMD EPYC, Intel Xeon).", "rev-vdW-DF2 relaxation of a slab in our DFT code (72 atoms): 31 s on 16 vCPUs (AMD EPYC).", "rev-vdW-DF2 single point on a slab in our DFT code, with a search for lower electronic states, 3 runs (72 to 77 atoms): 14 to 870 s each on 16 vCPUs (AMD EPYC, Intel Xeon).", "r²SCAN+rVV10 single point on a slab in our DFT code, with a search for lower electronic states, 2 runs (72 to 77 atoms): 104 to 124 s each on 16 vCPUs (AMD EPYC).", "optB88-vdW single point on a slab in our DFT code, with a search for lower electronic states, 2 runs (72 to 77 atoms): 31 to 45 s each on 16 vCPUs (AMD EPYC).", "RPBE single point on a slab in our DFT code, with a search for lower electronic states, 2 runs (72 to 77 atoms): 39 to 40 s each on 16 vCPUs (AMD EPYC, Intel Xeon).", "searches for saddles and their ends with a learned potential, and not DFT (77 atoms): 31 s on one shared H100.", "rev-vdW-DF2 force constants of an adsorbate by finite differences in our DFT code (77 atoms): 387 s on 16 vCPUs (Intel Xeon)."]}